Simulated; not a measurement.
{"formula": "AgRh5Se8", "space_group": "F-43m", "property": "magnetic moments under pressure", "method": {"name": "r²SCAN, from cells of slightly less and more volume with the shape and atoms relaxed, at 0 K", "program": "dft", "known_error": "In our tests of r²SCAN on three strongly magnetic metals, the net moment's fall with pressure was within 12% of the measured one in two of them, but three times too small in YFe₂, and in 29 crystals whose d ln m/d ln V was 1 or more, another meta-GGA found no magnetic order in half, and typically differed by a factor of two in the rest."}, "notes": ["The remaining notes are on the crystal's structure and ground state.", "r²SCAN can give a metal moments that are too large, or that the real one lacks, and can choose the wrong order."], "caution": "Some of these results are doubtful; see the notes after them.", "values": {"log_moment_slope_with_log_volume": null, "hydrostatic_bulk_modulus_GPa": 95.1}, "structure": {"cell": {"a": 10.461}, "sites": [["Ag", "4a", 0, 0, 0], ["Rh", "4c", 0.25, 0.25, 0.25], ["Rh", "16e", 0.626, 0.626, 0.626], ["Se", "16e", 0.3848, 0.3848, 0.3848], ["Se", "16e", 0.86, 0.86, 0.86]], "relaxed_in": "r²SCAN", "starting_structure": "a calculated one from the Alexandria database"}, "ground_state": {"method": "r²SCAN", "program": "dft", "energy_above_hull_meV_per_atom": 43, "magnetic_order": "antiferromagnetic"}, "notes_on_the_results": {"notes": ["With 2% less and more volume (steps of 0.02 in ln V), and the shape and atoms relaxed, in the same magnetic order, the pressure changes by +1.98 and −1.83 GPa, which is a bulk modulus of 95.1 GPa.", "The integral of the spin density's size, which is 0.10 μB per atom, changes by −16.63% when squeezed and by +9.20% when stretched. Those make no single slope, as where the spin state changes. The squeezed side alone gives a d ln m/d ln V of 8.32 and the stretched side 4.60, and neither counts as a result.", "Its elastic constants didn't settle whether the structure is mechanically stable, and these results are for it with its symmetry kept.", "The remaining notes are on the crystal's structure and ground state.", "The ground state leaves out spin–orbit coupling, which is strong on Rh, and can change or remove the moments, and with them the order and any gap."]}, "run_times": {"this_property": ["r²SCAN relaxation in a fixed cell, 7 runs (28 atoms, 150 k-points, spin-polarised): from 53 s (2 steps) to 4.5 min (4 steps) on 16 vCPUs, summing to 20 min."]}}